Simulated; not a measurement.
{"formula": "La3Ir3Ga8", "space_group": "Immm", "property": "Mössbauer parameters", "of": {"nucleus": "193Ir"}, "method": {"name": "r²SCAN", "program": "dft", "known_error": "These runs use's own PAW data, which differ from the ground state's."}, "notes": ["Spin–orbit coupling is left out, which can move the gradients at and beside Ir. In our tests it moved some heavy elements' by next to nothing, and Bi's in Bi₂Se₃ by over half.", "Where the asymmetry is near 1, the signs and Vzz's axis say little."], "structure": {"cell": {"a": 4.309, "b": 10.014, "c": 12.56}, "sites": [["La", "2a", 0, 0, 0], ["La", "4i", 0, 0, 0.3267], ["Ir", "2d", 0.5, 0, 0.5], ["Ir", "4h", 0, 0.2225, 0.5], ["Ga", "8l", 0, 0.284, 0.1192], ["Ga", "8l", 0, 0.3642, 0.3304]], "relaxed_in": "r²SCAN", "starting_structure": "a calculated one from the Alexandria database"}, "values": {"sites": {"Ir1": {"isomer_shift_mm_per_s": 0.17, "quadrupole_splitting_mm_per_s": 2.01, "Vzz_1e21_V_per_m2": 11.8, "asymmetry": 0.81, "Vzz_axis": "along a"}, "Ir2": {"isomer_shift_mm_per_s": -0.32, "quadrupole_splitting_mm_per_s": -1.59, "Vzz_1e21_V_per_m2": -9.47, "asymmetry": 0.76, "Vzz_axis": "along c"}}, "mean_isomer_shift_mm_per_s": -0.16}, "ground_state": {"method": "r²SCAN", "program": "dft", "energy_above_hull_meV_per_atom": 89, "magnetic_order": "none"}, "notes_on_the_results": {"notes": ["The parameters are for atoms at rest. Velocities are for the γ ray of 73 keV. The splitting has the sign of eQVzz, for the ground level's tabulated quadrupole moment Q of +751 mb (Stone, IAEA, INDC(NDS)-0833, 2021). A site's number counts its element's sites in the structure's order.", "By Löwdin's projections in the DFT code, Ir1's d orbitals hold 8.02 electrons, and dxy + dx²−y² − (dxz + dyz)/2 − dz² is −0.02, with z along the axis of Vzz; Ir2's d orbitals hold 8.07 electrons, and dxy + dx²−y² − (dxz + dyz)/2 − dz² is −0.02, with z along the axis of Vzz. These counts move charge from anions to cations, so they compare only between sites with like neighbours, and to about 0.03 electron. A positive imbalance makes Vzz more positive, but uneven p orbitals, which aren't counted, often outweigh it.", "The isomer shift is against Ir metal, from the density at the nucleus by a straight line that is fitted to the measured shifts of 7 sites. So few sites make the known error itself unsure, and five of them are complex ions, which we calculated in salts of our own choice."]}, "run_times": {"this_property": ["r²SCAN single point with electric field gradients (14 atoms, 675 k-points): 3.9 min on 4 vCPUs (Intel Xeon).", "r²SCAN single point with electric field gradients on a coarser k-mesh as a check (14 atoms, 324 k-points): 36 s on 4 vCPUs (Intel Xeon).", "r²SCAN single point (14 atoms, 324 k-points): 57 s on 16 vCPUs (Intel Xeon).", "Together these used 33 vCPU-minutes."]}}